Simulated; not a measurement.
{"subject": "A step of wet etching: the Si–H bond of SiH₂(GeH₃)–H, attacked in water by H₃O⁺ (hydrolysis), with 3 further water molecules", "context": "The cluster is a free molecule that stands for one site of SiGe, with no lattice to hold it. The etchant is met in acid baths. Clusters and etchants are crossed systematically, so this needn't be a workable etch, and one step's rate isn't a film's etch rate.", "cluster_smiles": "[GeH3][SiH2:1][H:2]", "etchant_smiles": "[OH3+:3]", "numbered_atoms": "1 is the centre, 2 leaves it, and 3 or an atom like it attacks. Protons on N, O, S and halogens are free to move, so the names are of the starting forms.", "total_charge": 1, "method": {"search": "A learned potential (OrbMol-v2), with a correction for the solvent that we fitted to DFT, searched at random for the complexes, intermediates and saddles, with protons passing directly or by way of the other molecules. It kept only paths on which the named etchant breaks the named bond, though a water may bind the centre too, and which leave the cluster's other bonds whole. So an attack by another of the molecules, on another bond or on a capping group may be faster. Most of that search ran on a quicker network that we taught to copy the potential, which then refined the lowest. All structures are closed shells, so no path by way of radicals, or of the solid's own electrons and holes, was searched.", "structures_and_vibrations": "B3LYP-D4 in PySCF, in a C-PCM continuum of water with SMD's radii (but at least 2 Å for metals), then converged the lowest candidates, followed each saddle downhill to both its ends by relaxations in short steps, and gave the vibrations, by differences of its forces. Its basis is def2-SVP on H to F, and def2-TZVP on heavier atoms without the main groups' f functions, with diffuse functions on N, chalcogens and halogens. Every structure, vibration and energy here is from DFT or beyond. ", "energies": "Final energies are single points by PySCF, in the def2-TZVPD basis with density fitting, in SMD's continuum of water at 25 °C, with SMD18's radii for Br and I and at least 2 Å for each metal. Elements past Kr have def2's scalar-relativistic core potentials, and there is no other relativity, no spin–orbit coupling and no counterpoise correction. The second continuum is C-PCM, with 1.2 times the van der Waals radii (1.32 Å for H, and at least 2.4 Å for metals) and no surface tensions. The values in a vacuum are on the same structures. There most ions with two or more negative charges don't bind their last electrons, which only the basis holds in. CCSD(T) is a composite estimate of its basis limit in a vacuum, with ωB97M-V's solvation energy added: Hartree–Fock in quadruple zeta, MP2's correlation extrapolated from triple and quadruple zeta (both by PySCF), and Psi4's DLPNO-CCSD(T) less its local MP2 in triple zeta, with its normal cut-offs, but for a tight one on pairs and looser ones on triples. The bases are jun-cc-pV(n+d)Z for H, B to F and Al to Cl, cc-pwCVnZ for the d block, and aug-cc-pwCVnZ less its highest diffuse shell for the heavier p block, with core potentials from Cu on. The d block's outer cores and the heavier p block's d shells are correlated, and other cores are frozen. On 14 small reactions of ours, the local approximation was 0.014 eV (0.6% of their mean size) from canonical CCSD(T) on average, and at most 0.04 eV (3%), and bound every complex a little too weakly.", "charges_and_bond_orders": "Charges, Wiberg's bond orders (both in intrinsic atomic orbitals) and frontier levels are ωB97M-V's in SMD. Atoms are numbered by their lines in that point's own structure, and angles are in degrees.", "free_energies": "A free energy adds to each method's energy the zero-point and thermal terms of a rigid rotor and harmonic oscillator, with Grimme's free-rotor entropy for soft modes, at 1 mol/L. Each state is the lowest arrangement that was found for it, with no symmetry number or entropy of conformers, so values are for one bond. Changes of conformer and of hydrogen bonds, the moves of protons away from an intermediate's centre or within the reactants' and products' complexes, and a metal's uptake of water are all taken to be fast.", "barriers_and_rates": "The barrier is the largest rise in free energy along the path, from the separate reactants, their complex, or any intermediate that is reached before that rise's top. B3LYP-D4, with estimated thermal terms, judges which minima off the path are so reached. But where such a minimum seemed deep enough to raise the barrier, and its way in lay within about 30 kJ/mol of that top, ωB97M-V at 25 °C settles it for all methods. Every method's barrier is along the path that is lowest by ωB97M-V, which needn't be its own lowest. Rates are Eyring's, with no tunnelling or recrossing. The continuum is that of pure water at 25 °C at every temperature, which is a rough stand-in for a hot or concentrated bath, and its own entropy is counted in the energy. Bringing molecules together costs a gas's entropy here, so a barrier from the separate reactants probably grows too fast with temperature, by roughly 15 kJ/mol in 100 K, and these rates give no reliable activation energy."}, "known_errors": "These calculations missed their check against measurements, in every method. On 31 measured rates of molecules in water, ωB97M-V's barriers are 13 kJ/mol (17%) off on average, which is over a hundredfold in rate. It orders 49 of 53 clearly different pairs of molecules' rates rightly, but its differences are about as far off as the measured ones are large. Against 19 etch rates of Si, Ge and their compounds, each taken as one site's barrier, it's 27 kJ/mol (30%) off, and orders only 16 of 21 clear pairs rightly, so it doesn't predict selectivities. Its 22 activation energies are 30 kJ/mol (51%) too low on average. No molecule tested an oxidation, fluoride's attack on Si, or any bond of Si or Ge but Si–O, and nothing tested HfO₂, ZrO₂, a low-k film or any III–V compound but AlN. For Si–Si and Si–H bonds, ωB97M-V's barriers are 4 kJ/mol (5%) off on average against five etch rates of silicon, in baths with no oxidant. H₃O⁺ has to stay beside the bond, and one of its own few waters attacks, so its barrier is probably higher than in a bath. Water's own path also runs in such a bath, so a barrier above water's doesn't mean that this etchant slows the step. In our own tests, three new searches in place of the one, with an earlier and less thorough way of following them up, moved 102 barriers by 4 kJ/mol (6%) on average, 13 of them by over 10, and by at most 26. Converging and vibrating the structures again in a triple-zeta basis on every atom moved 21 smaller cases' barriers by 1.2 kJ/mol (1.4%) on average, and by at most 4. The forces leave out the grid's response. Adding it, on a finer grid, moved 34 structures' free energies by 0.3 kJ/mol on average (0.4% of a typical barrier), and by at most 3.", "separate_reactants": {"about": "The zero of every level is the cluster alone at 1 mol/L, and the etchant together with its waters at 1 mol/L, each in the continuum.", "cluster": {"centre": "Si1", "centre's_charge": 0.43, "centre's_neighbours": [{"atoms": "Si1–H3", "group": "H, which leaves", "length_ang": 1.486, "bond_order": 0.96, "charge": -0.13}, {"atoms": "Si1–Ge2", "group": "GeH₃", "length_ang": 2.39, "bond_order": 1.01, "charge": 0.23, "angle_from_the_leaving_atom": 110}, {"atoms": "Si1–H4", "group": "H", "length_ang": 1.486, "bond_order": 0.96, "charge": -0.13, "angle_from_the_leaving_atom": 109}, {"atoms": "Si1–H5", "group": "H", "length_ang": 1.486, "bond_order": 0.96, "charge": -0.13, "angle_from_the_leaving_atom": 109}], "highest_filled_eV": -10.049, "lowest_empty_eV": 1.314}, "etchant_with_its_waters": {"molecules": "H₃O⁺ + 3 H₂O", "highest_filled_eV": -12.24, "imaginary_modes_counted_as_real_per_cm": ["30i"]}}, "mechanism": "direct: no adduct of the new group was found to lie on the path", "lowest_path_found": [{"point": "the reactants' complex", "molecules": "GeSiH₆ + H₃O⁺ + 3 H₂O", "free_energy_at_25_C_kJ_per_mol": {"ωB97M-V": 32.9, "PBE0-D3(BJ)": 30.2, "r²SCAN-D4": 32.8, "LC-ωPBE-D3(BJ)": 31.2, "CCSD(T)": 35.0, "ωB97M-V in C-PCM": 47.6}, "energy_without_thermal_terms_by_ωB97M-V_kJ_per_mol": -19.8, "centre": "Si2", "centre's_charge": 0.43, "centre's_neighbours": [{"atoms": "Si2–H3", "group": "H, which leaves", "length_ang": 1.486, "bond_order": 0.96, "charge": -0.13}, {"atoms": "Si2–Ge1", "group": "GeH₃", "length_ang": 2.391, "bond_order": 1.01, "charge": 0.22, "angle_from_the_leaving_atom": 110}, {"atoms": "Si2–H11", "group": "H", "length_ang": 1.487, "bond_order": 0.96, "charge": -0.13, "angle_from_the_leaving_atom": 108}, {"atoms": "Si2–H12", "group": "H", "length_ang": 1.484, "bond_order": 0.96, "charge": -0.13, "angle_from_the_leaving_atom": 109}], "imaginary_modes_counted_as_real_per_cm": ["21i"]}, {"point": "saddle 1", "what": "Between the two ends of its descents, Si2–O7 forms, Si2–H3 breaks, H16 moves from O5 to H3, H19 moves from O6 to O5 and H21 moves from O7 to O4.", "unstable_mode_per_cm": "786i", "that_mode_mostly_changes": ["O5–H16", "H3–H16"], "free_energy_at_25_C_kJ_per_mol": {"ωB97M-V": 132.7, "PBE0-D3(BJ)": 126.0, "r²SCAN-D4": 118.9, "LC-ωPBE-D3(BJ)": 133.5, "CCSD(T)": 141.7, "ωB97M-V in C-PCM": 131.3}, "energy_without_thermal_terms_by_ωB97M-V_kJ_per_mol": 78.1, "centre": "Si2", "centre's_charge": 0.63, "centre's_neighbours": [{"atoms": "Si2–H3", "group": "H, which leaves", "length_ang": 1.707, "bond_order": 0.41, "charge": -0.19}, {"atoms": "Si2–Ge1", "group": "GeH₃", "length_ang": 2.387, "bond_order": 0.98, "charge": 0.25, "angle_from_the_leaving_atom": 88}, {"atoms": "Si2–O7", "group": "OH₂", "length_ang": 2.004, "bond_order": 0.33, "charge": -0.7, "hydrogen_bonds_accepted": 0, "angle_from_the_leaving_atom": 176}, {"atoms": "Si2–H11", "group": "H", "length_ang": 1.474, "bond_order": 0.93, "charge": -0.14, "angle_from_the_leaving_atom": 90}, {"atoms": "Si2–H12", "group": "H", "length_ang": 1.476, "bond_order": 0.93, "charge": -0.14, "angle_from_the_leaving_atom": 90}], "other_changing_bonds": [{"atoms": "H3–H16", "length_ang": 0.972, "bond_order": 0.41}, {"atoms": "O5–H16", "length_ang": 1.292, "bond_order": 0.36}]}, {"point": "the products' complex", "molecules": "GeSiH₆O + H₃O⁺ + H₂ + 2 H₂O", "energy_without_thermal_terms_by_ωB97M-V_kJ_per_mol": -47.5, "centre": "Si2", "centre's_charge": 0.89, "centre's_neighbours": [{"atoms": "Si2–H3", "group": "H₂, which leaves", "length_ang": 4.009, "bond_order": 0, "charge": 0.01}, {"atoms": "Si2–Ge1", "group": "GeH₃", "length_ang": 2.387, "bond_order": 0.98, "charge": 0.22}, {"atoms": "Si2–O7", "group": "OH", "length_ang": 1.683, "bond_order": 0.71, "charge": -0.85, "hydrogen_bonds_accepted": 1}, {"atoms": "Si2–H11", "group": "H", "length_ang": 1.485, "bond_order": 0.91, "charge": -0.17}, {"atoms": "Si2–H12", "group": "H", "length_ang": 1.485, "bond_order": 0.92, "charge": -0.16}], "imaginary_modes_counted_as_real_per_cm": ["68i", "20i"]}], "barrier": {"range_over_the_methods_kJ_per_mol": 22.8, "that_range_as_percent_of_ωB97M-V's_barrier": 17, "by_ωB97M-V_it_runs": "from the separate reactants to saddle 1", "its_parts_by_ωB97M-V_kJ_per_mol": {"energy_in_a_vacuum": 60.1, "the_continuum": 18.0, "zero_point_energy": 3.8, "thermal_enthalpy": -2.8, "minus_T_times_entropy": 53.6}, "the_same_rise_by_the_structures'_B3LYP-D4_kJ_per_mol": 139.9}, "rates": [{"celsius": 25, "barrier_by_ωB97M-V_kJ_per_mol": 132.7, "log10_of_the_rate_per_second_with_1_mol_per_L_of_etchant": {"ωB97M-V": -10.5, "PBE0-D3(BJ)": -9.3, "r²SCAN-D4": -8.0, "LC-ωPBE-D3(BJ)": -10.6, "CCSD(T)": -12.0, "ωB97M-V in C-PCM": -10.2}, "log10_of_the_dilute_rate_constant_from_the_separate_reactants_by_ωB97M-V_L_per_mol_s": -10.5}, {"celsius": 80, "barrier_by_ωB97M-V_kJ_per_mol": 142.5, "log10_of_the_rate_per_second_with_1_mol_per_L_of_etchant": {"ωB97M-V": -8.2, "r²SCAN-D4": -6.2, "LC-ωPBE-D3(BJ)": -8.3, "CCSD(T)": -9.5, "ωB97M-V in C-PCM": -8.0}}, {"celsius": 160, "barrier_by_ωB97M-V_kJ_per_mol": 156.7, "log10_of_the_rate_per_second_with_1_mol_per_L_of_etchant": {"ωB97M-V": -5.9, "PBE0-D3(BJ)": -5.1, "r²SCAN-D4": -4.3, "LC-ωPBE-D3(BJ)": -6.0, "CCSD(T)": -7.0, "ωB97M-V in C-PCM": -5.8}}], "net_reaction": {"about": "That bond's reaction with the neutral reagent, between separate molecules in the continuum with no explicit water, each at 1 mol/L but for water, which is pure. Against eight measured equilibria, ωB97M-V's net reactions are 28 kJ/mol (109%) too favourable for the four in which HF replaces a borate's OH, and 6 (47%) off on average for the rest.", "smiles": "O + [SiH3][GeH3] >> O[SiH2][GeH3] + [H][H]", "free_energy_at_25_C_kJ_per_mol": {"ωB97M-V": -49.7, "PBE0-D3(BJ)": -42.6, "r²SCAN-D4": -54.0, "LC-ωPBE-D3(BJ)": -45.7, "CCSD(T)": -48.7, "ωB97M-V in C-PCM": -57.1}, "energy_without_thermal_terms_by_ωB97M-V_kJ_per_mol": -37.5}, "starts_in_the_search": 10312, "series": ["Si–H, with H or GeH₃ on the centre, in which what changes is the number of GeH₃ groups on the centre", "Si(GeH₃)–H, with H or OH on the centre, in which what changes is the number of OH groups on the centre", "Si(GeH₃)–H, with H or F on the centre, in which what changes is the number of F groups on the centre", "SiH₂(GeH₃)–H with each etchant"], "structures_ang": {"the separate cluster": ["Si -0.064 -1.006 -0.659", "Ge 0.063 0.990 0.649", "H -1.444 -1.201 -1.174", "H 0.865 -0.924 -1.816", "H 0.305 -2.189 0.162", "H -0.323 2.220 -0.197", "H 1.495 1.201 1.182", "H -0.896 0.911 1.854"], "the reactants' complex": ["Ge -0.036 -1.850 0.738", "Si 1.912 -0.877 1.726", "H 3.135 -1.545 1.207", "O -0.813 1.966 1.410", "O 1.642 0.535 -1.778", "O -0.625 1.578 -1.131", "O -2.471 -0.103 -1.760", "H -1.311 -1.085 1.150", "H -0.190 -3.315 1.197", "H 0.053 -1.840 -0.801", "H 1.872 -1.050 3.202", "H 1.997 0.573 1.423", "H -1.057 1.122 1.827", "H -3.356 0.298 -1.778", "H 0.035 2.208 1.817", "H 1.551 -0.431 -1.828", "H 1.931 0.808 -2.664", "H 0.275 1.161 -1.383", "H -0.658 1.724 -0.119", "H -1.365 0.916 -1.376", "H -2.522 -0.795 -1.079"], "saddle 1": ["Ge 1.126 -3.053 -0.756", "Si 0.377 -0.842 -0.260", "H 1.425 -0.271 -1.481", "O -1.907 0.970 1.763", "O 1.253 1.980 -1.640", "O -0.536 2.838 0.088", "O -0.945 -1.412 1.133", "H 2.666 -3.084 -0.746", "H 0.591 -4.063 0.278", "H 0.632 -3.456 -2.158", "H -0.775 -0.243 -0.959", "H 1.095 -0.020 0.734", "H -0.160 3.502 0.686", "H -2.863 1.069 1.618", "H -1.768 1.231 2.689", "H 1.333 0.695 -1.538", "H 0.905 2.167 -2.530", "H -0.988 2.190 0.674", "H 0.559 2.316 -0.983", "H -0.624 -1.925 1.896", "H -1.394 -0.588 1.493"], "the products' complex": ["Ge -2.169 -0.807 -0.484", "Si -1.568 1.455 -0.021", "H 1.309 4.101 0.871", "O 0.765 -2.524 1.559", "O 1.705 -0.523 0.258", "O 1.695 -1.214 -2.215", "O 0.030 1.442 0.506", "H -2.077 -1.669 0.791", "H -3.624 -0.845 -0.993", "H -1.255 -1.417 -1.564", "H -1.679 2.308 -1.233", "H -2.423 2.041 1.043", "H 1.332 -1.313 0.796", "H -0.206 -2.500 1.512", "H 1.057 4.028 1.587", "H 0.777 -1.249 -2.531", "H 1.706 -0.784 -0.734", "H 0.972 -2.496 2.508", "H 2.137 -0.570 -2.793", "H 0.448 2.281 0.767", "H 1.067 0.257 0.368"]}, "run_times": ["search by a learned potential (OrbMol-v2) plus a model of solvation, 2 runs (13 to 21 atoms): 310 to 1,350 s each on 16 vCPUs (AMD EPYC, Intel Xeon).", "convergence of saddles, with the descents to their ends, by B3LYP-D4 in C-PCM water, in PySCF (21 atoms): 479 s on 8 vCPUs (AMD EPYC).", "relaxation of the lowest candidates by B3LYP-D4 in C-PCM water, in PySCF, 2 runs (21 atoms): 325 to 383 s each on 8 vCPUs (AMD EPYC, Intel Xeon).", "vibrations by B3LYP-D4 in C-PCM water, in PySCF, 3 runs (21 atoms): 302 to 372 s each on 16 vCPUs (AMD EPYC, Intel Xeon).", "search by a learned potential (OrbMol-v2) plus a model of solvation, 4 runs (2 to 9 atoms): 10 to 30 s each on 4 vCPUs (AMD EPYC).", "relaxation of the lowest candidates by B3LYP-D4 in C-PCM water, in PySCF, 5 runs (2 to 13 atoms): 12 to 107 s each on 4 vCPUs (AMD EPYC).", "vibrations by B3LYP-D4 in C-PCM water, in PySCF, 5 runs (2 to 13 atoms): 4 to 149 s each on 4 vCPUs (AMD EPYC, Intel Xeon).", "def2-TZVPD single points in PySCF, in four functionals in SMD water, and in ωB97M-V also in C-PCM and a vacuum, 8 runs (2 to 21 atoms): 5 to 392 s each on 4 vCPUs (AMD EPYC, Intel Xeon)."]}